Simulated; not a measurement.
{"formula": "Rb2LiVS4", "space_group": "Fddd", "property": "lattice thermal conductivity", "of": {"temperature_K": 600}, "method": {"name": "the phonons' Boltzmann equation with three-phonon, four-phonon and isotope scattering, and wave-like tunnelling between branches, on forces from r²SCAN+rVV10", "program": "The DFT code, phono3py 4.13 and FourPhonon 1.3, with our own scripts for the force constants", "known_error": "In our tests near 300 K, some in PBEsol, crystals that were too anharmonic for this method or had imaginary modes came out at 0.3 to 4 times the measured value."}, "notes": ["Wavevectors q are in the reciprocal axes of the conventional cell.", "The remaining notes are on the crystal's structure and ground state.", "The gap in r²SCAN+rVV10 is typically 20 to 30% too narrow, by our tests."], "caution": "Some of these results are doubtful; see the notes after them.", "values": {"conductivity_W_per_m_K": null}, "structure": {"origin_choice": 2, "cell": {"a": 5.786, "b": 13.011, "c": 23.057}, "sites": [["Rb", "16g", 0.125, 0.125, 0.4463], ["Li", "8a", 0.125, 0.125, 0.125], ["V", "8b", 0.125, 0.125, 0.625], ["S", "32h", 0.0923, 0.28, 0.9283]], "relaxed_in": "r²SCAN+rVV10", "starting_structure": "a measured one from the Crystallography Open Database"}, "ground_state": {"method": "r²SCAN+rVV10", "program": "dft", "energy_above_hull_meV_per_atom": 0, "magnetic_order": "none"}, "notes_on_the_results": {"notes": ["The conductivity isn't settled, since at 600 K the calculated widths of its phonons are on average 14.2% of their frequencies, and we trust this perturbation theory only up to 8%. Without four-phonon scattering, whose calculated rates are unsure once they are so high, the mean width would be 6.1%. The fitted force constants give no imaginary phonon.", "The solution itself came to 0.36 W/(m K), as a mean over directions. That and the figures below may be far off, and count as no values. In our tests, crystals that were too anharmonic mostly came out at 0.4 to 0.9 times their measured conductivities, but CuI at 4 times. The force constants were fitted to the forces in 86 randomly displaced supercells, with Born charges found by perturbation theory with r²SCAN.", "By direction, the solution came to 0.48 W/(m K) along a, 0.30 along b and 0.30 along c.", "The heat capacity is 1.48 MJ/(m³ K). In displacements as large as classical thermal motion's, the cubic forces are 29% of the harmonic ones. The strongest bonds set that figure, which says little of a loosely held atom. Over all the modes, most of which carry little heat, the phonons' widths are on average 14.2% of their frequencies, and would be 6.1% without four-phonon scattering. Four-phonon collisions make 39% of the scattering of those that carry the heat.", "Half of the heat is carried by phonons below 51 cm⁻¹, and nine tenths below 462, in a spectrum that reaches 533 and whose widest gap runs from 248 to 322. Half is carried by free paths of over 0.94 nm, in modes that hold 3.0% of the heat capacity. Half is carried by phonons that are faster than 1.6 km/s, and half by those that live longer than 0.77 ps. These medians follow whichever modes still carry the heat, so more scattering can raise them.", "By frequency, in steps of 50 cm⁻¹ from zero, the shares of the heat are 49, 23, 8, 1, 6, 0, 0, 0, 1 and 7%, with 5% above 500. By branch, counted from the lowest at each wavevector, the first 6 carry 17, 11, 5, 12, 2 and 2%, and the other 42 together 50%.", "These are the 8 modes with the largest shares of the heat on this mesh of 540 wavevectors, each with its number of equivalent wavevectors, its frequency, speed and lifetime, and their joint share: branch 2 at q = (0, 0, 1/3), ×2, 8 cm⁻¹, 1.7 km/s, 30 ps, 2.6%; branch 1 at q = (1/9, 0, 0), ×2, 10 cm⁻¹, 1.7 km/s, 18 ps, 2.4%; branch 2 at q = (1/9, 0, 1/3), ×4, 18 cm⁻¹, 2.4 km/s, 5.9 ps, 2.3%; branch 1 at q = (0, 1/5, 1/3), ×4, 12 cm⁻¹, 1.7 km/s, 13 ps, 2.2%; branch 1 at q = (1/9, 1/5, 0), ×4, 14 cm⁻¹, 1.9 km/s, 8.6 ps, 2.0%; branch 4 at q = (0, 1/5, 0), ×2, 16 cm⁻¹, 3.0 km/s, 6.4 ps, 2.0%; branch 1 at q = (0, 0, 1/3), ×2, 7 cm⁻¹, 1.5 km/s, 28 ps, 2.0%; branch 4 at q = (0, 0, 1/3), ×2, 17 cm⁻¹, 3.4 km/s, 4.2 ps, 1.5%. The modes nearest Γ also stand for the longer waves that the mesh misses, so their shares, and those of the lowest frequencies, depend on the mesh. The four-phonon rates are sampled at random, so the lifetime and share of a mode that is scattered mostly that way can be far off.", "It would be 46% higher without four-phonon scattering, 1% higher with one isotope of each element, and 1% higher by relaxation times. Tunnelling between modes gives 53% of it, or 0.19 W/(m K), which is left out of the shares of the heat above. Our own correction for the longest sound waves, which phono3py's mesh samples poorly, gives 5% of the conductivity. In grains of 100 nm, whose walls scatter every phonon, it is 0.35 W/(m K), or 97% as much. That includes 0.19 W/(m K) of tunnelling, which was calculated again with the walls' scattering added to the modes' widths. Of the heat in those grains, tunnelling aside, half is carried below 55 cm⁻¹ and nine tenths below 466, and the lowest three branches carry 30%. With tunnelling, the conductivity within such a grain is 0.48 W/(m K) along a, 0.29 along b and 0.29 along c. Tunnelling isn't calculated again for the mean values without four-phonon scattering and with one isotope of each element, but is held at 0.19 W/(m K).", "By the fitted force constants, the lowest optical mode at Γ is 13 cm⁻¹, with 78% of its kinetic energy on Rb and 22% on S; and the lowest mode of the waves that double the cell, at the zone-boundary point q = (0, 0, 1), is 18 cm⁻¹, with 52% of its kinetic energy on Rb, 34% on S and 13% on V. Under 40 cm⁻¹ the fit can be off by tens of cm⁻¹, and can hide a weak instability. A mode can be low because its atoms are heavy, so these shares needn't show which atom is held most loosely.", "At 600 K its phonons are strongly damped. Heat then also shifts their frequencies, which is left out, and can change the value by a third or more.", "In its harmonic spectrum, by frozen waves, a mode at Γ or on the zone's boundary is too soft, beside the calculation's noise, to be sure of its frequency or that it's real."]}, "run_times": {"this_property": ["Drawing of randomly displaced supercells: 2 s on 4 vCPUs (Intel Xeon).", "r²SCAN+rVV10 single point, 90 runs: from 8 s (48 atoms, 6 k-points) to 27 s (80 atoms, 2×2×2 k-mesh) on 16 vCPUs (AMD EPYC), summing to 23 min.", "r²SCAN DFPT permittivity and Born charges with their ground state (16 atoms, 40 k-points, further k-points of its own for the field's response): 22 s on 16 vCPUs (AMD EPYC).", "phono3py and FourPhonon, phonon Boltzmann transport with three-phonon scattering and randomly sampled four-phonon processes, after a fit of force constants to given forces (16 atoms, 540 three-phonon q-points): 5.4 min on 16 vCPUs (AMD EPYC).", "Together these used 7.7 vCPU-hours."]}}